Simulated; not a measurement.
{"formula": "CsCa2Br5", "space_group": "Immm", "property": "spin–orbit splittings at the band edges", "method": {"name": "r²SCAN with spin–orbit coupling", "program": "dft", "known_error": "In our tests on 11 semiconductors with no atom heavier than tellurium, r²SCAN's split-off energies were typically 5% under the measured ones (in Carrier and Wei, arXiv:cond-mat/0403409), while its gaps are usually too narrow, and its spin splittings have had only one test against measurement (Sakano et al., arXiv:1205.3005)."}, "notes": ["The bands, and so the gap, were made self-consistent with spin–orbit coupling, with no atom moved.", "The crystal has an inversion, which with time reversal keeps every level twofold, so no band's spins are split.", "Coordinates of k are in the reciprocal axes of the conventional cell.", "The remaining notes are on the crystal's structure and ground state.", "The gap of a halide in r²SCAN+rVV10 is typically 25 to 35% too narrow, by our tests."], "structure": {"cell": {"a": 4.432, "b": 7.441, "c": 15.565}, "sites": [["Cs", "2a", 0, 0, 0], ["Ca", "4j", 0.5, 0, 0.3154], ["Br", "2d", 0.5, 0, 0.5], ["Br", "8l", 0, 0.2594, 0.3427]], "relaxed_in": "r²SCAN+rVV10", "starting_structure": "a calculated one from the Alexandria database"}, "values": {"r²SCAN_gap_without_the_coupling_eV": 4.44, "r²SCAN_gap_with_the_coupling_eV": 4.34, "valence_top_at": "Γ", "conduction_bottom_at": "zone-boundary point k = (0, 0, 1)", "valence_spin_splitting_meV": 0, "valence_spin_splitting_coefficient_α_eV_Å": 0, "conduction_spin_splitting_meV": 0, "conduction_spin_splitting_coefficient_α_eV_Å": 0}, "ground_state": {"method": "r²SCAN+rVV10", "program": "dft", "energy_above_hull_meV_per_atom": 24, "magnetic_order": "none"}, "notes_on_the_results": {"notes": ["Without the coupling, neither edge is a threefold level that lies clear of the other bands, so no split-off energy is given."]}, "run_times": {"this_property": ["r²SCAN single point, 2 runs (8 atoms): 4 s (45 k-points) and 12 s (160 k-points) on 4 vCPUs.", "r²SCAN single point with band energies, 2 runs (8 atoms, 45 k-points): 9 s (bands at 62 k-points) and 10 s (bands at 9 k-points) on 4 vCPUs.", "r²SCAN+SOC single point with band energies (8 atoms, 45 k-points, with a search for the band edges over many further k-points): 6 s on 16 vCPUs (Intel Xeon).", "Together these used 3.9 vCPU-minutes."]}}